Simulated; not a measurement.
{"formula": "Cr3Ir", "space_group": "Pm-3n", "property": "relaxed structure and ground state", "method": {"name": "vdW-DF2", "program": "VASP 6.6.1", "in_general": "The crystal is relaxed with density functional theory in VASP, a plane-wave PAW code, using vdW-DF2, a nonlocal van der Waals functional, with spin. DFT starts from a learned potential's guess (PET-MAD or PET-OMat) where that lies near the starting structure, and from the starting structure too where the guess goes far. A few collinear magnetic orders are tried wherever a moment survives, and the relaxation keeps the starting symmetry unless such an order lowers it. All this is at 0 K, for perfectly ordered crystals, without zero-point energy, spin–orbit coupling or a Hubbard U. VASP gives the energies, forces and stresses, and our own optimiser moves the atoms and the cell, with the stress corrected for the finite cutoff.", "caveats": ["This functional's exchange is a GGA's, which makes a magnetic insulator's gap far too narrow, or closes it. In our test rev-vdW-DF2 gave NiCl₂ 1.0 eV, where HSE06 gave 4.2."]}, "notes": ["This functional's exchange is a GGA's, which makes a magnetic insulator's gap far too narrow, or closes it. In our test rev-vdW-DF2 gave NiCl₂ 1.0 eV, where HSE06 gave 4.2."], "values": {"volume_Å3_per_atom": 13.65, "density_g_per_cm3": 10.59, "formation_energy_eV_per_atom": -0.063, "band_gap_eV": 0.0, "magnetic_order": "antiferromagnetic", "net_spin_moment_μB_per_formula_unit": 0.0, "largest_atomic_spin_moment_μB": 1.26}, "structure": {"cell": {"a": 4.78}, "sites": [["Cr", "6c", 0.25, 0, 0.5], ["Ir", "2a", 0, 0, 0]], "relaxed_in": "vdW-DF2", "starting_structure": "a measured one from the Crystallography Open Database", "before_relaxation": {"space_group": "Pm-3n", "cell": {"a": 4.685}, "sites": [["Cr", "6c", 0.25, 0, 0.5], ["Ir", "2a", 0, 0, 0]]}}, "measured": ["Measured at an unlisted temperature: a = 4.685 Å (Flükiger et al., Journal of Physics and Chemistry of Solids 32, 459, 1971; COD 1524369). The relaxed volume is 6.2% larger."], "notes_on_the_results": {"notes": ["Relaxed Cr₃Ir: space group Pm-3n, 8 atoms in the primitive cell, 13.65 Å³ per atom, 10.59 g/cm³", "Neighbours: Cr has 10 Cr (2 at 2.39 and 8 at 2.93 Å) and 4 Ir at 2.67 Å. Ir has 12 Cr at 2.67 Å [icosahedron].", "Formation energy: −0.063 eV per atom, from antiferromagnetic bcc Cr (space group Im-3m) and fcc Ir (space group Fm-3m).", "Magnetism: antiferromagnetic, with no net moment. Spins are opposed in all of the Cr–Cr pairs at 2.39 Å and in half at 2.93 Å. The spins form alternating (111) layers, 1.4 Å apart. The moments within atomic spheres, whose radii are about 0.4 of each atom's shortest bond and so grow with it, are Cr ±1.26 μB.", "This is the lowest state found from 18 collinear starts. On the structure relaxed from parallel spins, rougher runs with fewer k-points give the states these energies in meV per Cr, by the share of Cr–Cr pairs that are opposed: this order (all at 2.37 Å and half at 2.90 Å), −32; 2/3 at 2.37 Å and half at 2.90 Å (0.3 to 1.1 μB on Cr), −16.2; 2/3 at 2.37 Å and 1/3 at 2.90 Å (0.5 to 1.4 μB on Cr), −12.4; 2/3 at 2.37 Å and 2/3 at 2.90 Å (0.3 to 1.4 μB on Cr), −10.1; no moments, 0. With each relaxed and with the full k-points, this state lies 41 meV per Cr below the state without moments. The list leaves out further states, from −4.6 up.", "This order strains the crystal by up to 0.8%, which is averaged out in the structure above.", "Band gap (vdW-DF2): none, so it is a metal. The density of states at the Fermi level, averaged over about 0.1 eV, is 1.20 per eV per atom."]}, "run_times": {"this_calculation": ["VASP, vdW-DF2 single point, 16 runs (8 atoms): from 30 s (256 k-points, light settings) to 4.9 min (500 k-points, spin-polarised) on 16 vCPUs, summing to 37 min.", "VASP, vdW-DF2 single point, 7 runs (16 atoms, 128 k-points, spin-polarised, light settings): 3.9 to 21 min each on 32 vCPUs, summing to 56 min.", "The learned potential PET-OMat, finite-difference Hessian to precondition DFT's relaxation, 8 runs (8 atoms): 7 to 11 s each on 4 vCPUs, summing to 63 s.", "VASP, vdW-DF2 relaxation, 8 runs (8 atoms, 256 k-points, spin-polarised): from 2.9 min (3 steps) to 16 min (6 steps) on 16 vCPUs, summing to 58 min.", "VASP, vdW-DF2 single point with band energies (8 atoms, 500 k-points, bands at 125 k-points, spin-polarised): 6.2 min on 16 vCPUs (AMD EPYC).", "Together these used 57 vCPU-hours."]}}